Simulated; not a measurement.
{"property": "adsorption energy", "adsorbate": "XeF2", "adsorbate_name": "xenon difluoride", "adsorbate_formula": "F2Xe", "surface": "bare Cu(100)", "series": ["Adsorption of fluorinating gases on bare Cu(100), changing the gas"], "definition": "The energy of the slab with one adsorbate, less those of the relaxed clean slab and the free adsorbate, so that a negative one means binding. It has no zero-point, thermal or spin–orbit term.", "method": "Plane-wave PAW DFT, with a dipole correction and Gaussian smearing of 0.2 eV, extrapolated to none. r²SCAN+rVV10 relaxed the slabs at a cutoff of 570 eV with a shifted 2×2 mesh, and their energies are single points with a shifted 4×4 mesh. rev-vdW-DF2 and vdW-DF2 each relaxed the lowest structure and its references again, with no search of its own (so a looser form may be lower in it) and with the slab scaled to its own lattice, at 510 eV (570 for vdW-DF2). The free adsorbate is in a box, at Γ with 0.01 eV of smearing. The DFT code's cutoffs are the middle of a smooth edge, and its single points have its search for lower electronic states. The slab's runs have no spin.", "slab": "The slab was cut from the bulk crystal, with 4 atomic layers. The lowest 2 are held at the bulk's places. Its cell has 64 Cu, and one adsorbate on one side, which is 0.99 per nm².", "search": "The learned potential PET-MAD with D3 and another learned potential proposed poses from 208 starts and 24 further moves. DFT took a few steps in 9 trials, and went on to relax 6. The search was for the whole molecule, and didn't look for its reactions, whose products may lie much lower. Starts were put in contact, so a barrier may lie between the gas and a structure here.", "known_errors": "Against 21 measured energies of atoms, CH₃, CO and NO on late transition metals, most at a higher coverage than ours, r²SCAN+rVV10 failed our check. It missed them by 0.55 eV on average (23% of their mean), always binding too strongly, and changes between like cases by 0.14 eV (38%). The other methods' errors in the energies were 20% in rev-vdW-DF2, 8% in vdW-DF2 and 8% in RPBE. For CO and NO alone r²SCAN+rVV10's error was 51%, and it put CO on another site on 4 of 5 metals where it is measured on top. None of those adsorbates had F or Xe. Against the RPA on its own structures, on Cu, Ru, Mo and TiN, r²SCAN+rVV10 bound molecules more strongly by 0.42 eV on average (44%, in 38 cases), and atoms and radicals by 0.45 eV (12%, in 17). rev-vdW-DF2 did so by 21% and 13%. In 70 random cases, two searches that were at least as thorough as this one differed by over 0.05 eV in five (by up to 1.2 eV, or about 50%), and in a sixth only one of them found a minimum with the molecule whole. So a lower structure is missed in a few per cent or more. In 25 cases, 1.3 to 2 times the area moved the energy by 0.02 eV on average (1%), and 0.19 at most. On ten metallic faces two more held layers moved CO's and O's energies by 0.06 eV on average (2%), and by 0.13 at most.", "outcome": "No start stayed whole when DFT relaxed it, even one that began with no bond to the surface, so there is no value for the whole adsorbate. The rest is for the lowest product of those starts or of the same at other sites, which needn't be the lowest that there is.", "energy_of_that_product_eV": {"r²SCAN+rVV10": -5.55, "rev-vdW-DF2": -4.7, "vdW-DF2": -4.89}, "agreement": "The 3 functionals agree on the sign. They span 0.85 eV, or 15% of r²SCAN+rVV10's value.", "in_r²SCAN+rVV10": {"geometry": {"about": "A bond here is a distance within 0.4 Å of the sum of two covalent radii, or 0.3 Å with H.", "binding": "It is split into Xe (bonded to the surface's Cu) and 2 × F (bonded to the surface's Cu). Within the adsorbate 2 Xe–F bonds opened.", "bonds_to_the_surface": {"adsorbate F (which had bonds to 1 Xe) to surface Cu": {"ang": [1.94, 1.94, 1.95, 1.95], "bond_index_ICOBI": [0.16, 0.16, 0.16, 0.16]}, "adsorbate Xe (which had bonds to 2 F) to surface Cu": {"ang": [3.1], "bond_index_ICOBI": [0.05]}}, "height_of_its_lowest_F_over_the_outermost_Cu_ang": 1.44, "largest_move_in_the_slab_but_for_H_ang": {"Cu": 0.13}, "shortest_distance_to_its_periodic_images_ang": 3.0}, "rVV10's_term_within_the_whole_eV": -0.27, "bader_charges_e": {"net_on_the_adsorbate's_atoms": -1.39, "at_its_closest_bonds_before_and_after": {"adsorbate F (which had bonds to 1 Xe)": [-0.6, -0.71], "adsorbate Xe (which had bonds to 2 F)": [1.21, 0.04], "surface Cu": [-0.02, 0.26]}}, "dipole_of_the_free_adsorbate_debye": 0.0, "work_function_clean_and_covered_eV": [4.66, 4.8], "d_band_centre_of_the_clean_site_from_the_fermi_level_eV": {"Cu": -2.5}, "other_relaxed_structures": [{"binding": "It is split into Xe (with no bond to the surface) and 2 × F (bonded to the surface's Cu). Within the adsorbate 2 Xe–F bonds opened.", "energy_from_the_same_zero_eV": -5.53}], "structure": {"about": "In Å, from the slab's nearest atom, with z along the outward normal.", "cell_ang": [[10.07, 0.0, 0.0], [0.0, 10.07, 0.0], [0.0, 0.0, 26.0]], "adsorbate": ["Xe 2.90 2.43 2.99", "F 7.13 1.34 1.36", "F 0.06 1.34 1.40"], "nearest_atoms_of_the_slab": ["Cu 0.00 0.00 0.00", "Cu -0.01 2.67 0.00", "Cu 7.49 2.68 0.00", "Cu 7.49 0.00 0.00", "Cu 4.98 2.62 -0.12", "Cu 4.96 0.06 -0.12", "Cu 2.52 2.62 -0.09", "Cu 2.52 0.06 -0.12", "Cu 6.28 1.34 -1.83", "Cu 1.21 1.34 -1.82", "Cu -1.29 1.34 -1.79"]}}, "as_the_other_functionals_relaxed_it": {"rev-vdW-DF2": {"lattice_longer_by_percent": 1.3, "binding": "It is split into Xe (with no bond to the surface) and 2 × F (bonded to the surface's Cu). Within the adsorbate 2 Xe–F bonds opened.", "bond_from_its_F_to_Cu_ang": 1.96}, "vdW-DF2": {"lattice_longer_by_percent": 5.4, "binding": "It is split into Xe (with no bond to the surface) and 2 × F (bonded to the surface's Cu). Within the adsorbate 2 Xe–F bonds opened.", "bond_from_its_F_to_Cu_ang": 2.0}}, "orbital_levels_from_the_vacuum_eV": {"about": "An empty level within 1.2 eV of the vacuum is left out.", "r²SCAN+rVV10": {"free_adsorbate": {"highest_filled": -8.55, "lowest_empty": -3.85}}}, "runs_below": "They are those on the slab with its adsorbate, and any that ran out of memory. The references' had like inputs, and are left out with their warnings. The first steps were stopped after six on purpose, which the DFT code can call a failure.", "run_times": ["relaxations with a learned potential, and not DFT (67 atoms): 10 s on one shared H100.", "search for poses with the learned potential PET-MAD-S 1.6.0 and D3 (67 atoms): 407 s on 16 vCPUs (Intel Xeon).", "r²SCAN+rVV10 first steps from several poses in the DFT code, 3 runs (67 atoms): 386 to 1,537 s each on 8 vCPUs (AMD EPYC, Intel Xeon).", "r²SCAN+rVV10 relaxation, 6 runs (67 atoms): 101 to 1,186 s each on 8 vCPUs (AMD EPYC, Intel Xeon).", "r²SCAN+rVV10 single point, 2 runs (67 atoms): 358 to 908 s each on 16 vCPUs (Intel Xeon).", "rev-vdW-DF2 relaxation (67 atoms): 145 s on 8 vCPUs (AMD EPYC).", "rev-vdW-DF2 single point (67 atoms): 56 s on 16 vCPUs (AMD EPYC).", "vdW-DF2 relaxation (67 atoms): 267 s on 8 vCPUs (Intel Xeon).", "vdW-DF2 single point (67 atoms): 136 s on 16 vCPUs (Intel Xeon)."]}